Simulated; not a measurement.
{"subject": "Diffusion of one Mn adatom on Pt(111) under 3% of biaxial compression", "series": ["Adatoms on Pt(111) under 3% of biaxial compression, in which the adatom changes", "Mn adatoms on Pt(111), under strain, in which the biaxial strain changes"], "substrate": "The cell has Pt₆₄ and one adatom, in 10.77 × 10.77 Å at 60°, and is 22.3 Å high. It was cut from the fcc crystal (a = 3.926 Å in r²SCAN+rVV10), with close-packed rows along x, and its lowest 32 atoms are held. The clean slab was relaxed in each semilocal method, also from one random shake, which found nothing lower by over 0.02 eV. No other reconstruction was tried, whatever the real face does.", "method": {"r²SCAN+rVV10": "Plane-wave PAW in the DFT code, with a cutoff of 570 eV (the middle of a smooth one), 3 × 3 k-points centred on Γ, Gaussian smearing of 0.15 eV extrapolated to zero, and a dipole correction. Spin is collinear, with a free moment. Each site and saddle is converged to 0.03 eV/Å on DFT's own forces, and each saddle's DFT curvature along its path is negative or nearly zero, unless a doubt says otherwise. Forces had an SCF tolerance of 1e-6 eV an atom, which is looser than the default. Each energy had the default, and the program's search for lower electronic states.", "PBEsol": "Converged in the same way at its own lattice constant (-0.2%), with a cutoff of 420 eV. Its points began at r²SCAN+rVV10's, and it had no search of its own for other sites or paths.", "RPBE": "Converged in the same way at its own lattice constant (+1.7%), with a cutoff of 420 eV. Its points began at r²SCAN+rVV10's, and it had no search of its own for other sites or paths.", "search": "The learned potential PET-OMat-S v1.0.0, corrected to this case's 14 r²SCAN+rVV10 points, proposed the structures. From 6 unlike places it found 2 sites and traced 1 path between sites, and 4 exchanges with one surface atom, of which DFT followed the lowest if it came within about 0.6 eV of the hops. Every energy here is DFT's, but which sites a saddle joins, and the stability of each point in other directions, rest on that corrected potential. An exchange that DFT didn't follow can still end far below the adatom's lowest site.", "left_out": "The energies have no zero-point or thermal part, and no spin–orbit coupling. The cell is neutral, and the surface has no defects but those named."}, "known_errors": ["No measurement on a strained, capped, alloyed or partly covered metal was compared. Against 87 measured barriers on flat faces, mostly of metals, r²SCAN+rVV10's median error is 26% (0.08 eV), more often too high than too low, which misses our mark of 20%. Between cases that share an adatom or a substrate and differ by over 0.1 eV, it has the right order in 169 of 186 pairs, with a mean error of 47% of the mean difference. The measurements have errors too, and those of different laboratories sometimes differ severalfold. On the 67 that all three have, the median errors are 25% in r²SCAN+rVV10, 26% in PBEsol and 19% in RPBE.", "Against 26 measured adsorption energies of metal atoms, nearly all on metals, r²SCAN+rVV10's median error is 26% (0.53 eV; always guessing the measured median gives 15%), and it binds too strongly in 21. That misses our mark of 10%.", "A harder search from other starts, begun on another potential, was made for 24 random cases of this sort. It changed none of 31 barriers by over 0.03 eV, and 2 more had a value in only one of the searches. Rearranged structures are only met by chance, and it met one over 0.1 eV below the usual search's lowest in 1 of those cases. In one its lowest site was 1.6 eV (20%) higher.", "In 15 random cases on flat metals, two more layers with a finer k-mesh and more vacuum changed barriers by a mean of 0.01 eV (2% of their mean size) and at most 0.03 eV, and adsorption energies by a mean of 0.04 eV (1% or less of their mean size) and at most 0.14 eV. In 1 case the larger cell gave no barrier. In one more the two cells' lowest sites were unlike structures, 2.8 eV apart.", "In 11 random cases on flat metals, a wider cell changed barriers by a mean of 0.01 eV (3% of their mean size) and at most 0.07 eV, and adsorption energies by a mean of 0.04 eV (1% of their mean size) and at most 0.11 eV. In one more the two cells' lowest sites were unlike structures, 1.1 eV apart."], "meanings": "An adsorption energy is from the clean slab and the free atom, and is negative where the atom binds. A barrier for hopping is the highest saddle on the lowest route that was found from the adatom's lowest site to a copy of it, less that site's energy. A structure counts as rearranged, and not as a site, if an atom of the slab has left its place, or if the adatom lies over 2 Å below where it would touch the slab from above (by covalent radii).", "doubts": ["Some of these results are doubtful; see the notes after them."], "energies_eV": {"barrier for hopping, in the easiest direction": {"r²SCAN+rVV10": 0.13, "PBEsol": 0.134, "RPBE": 0.124}, "adsorption energy": {"r²SCAN+rVV10": -4.188, "PBEsol": -4.277, "RPBE": -3.44}}, "agreement_between_methods": ["The barrier for hopping spans 0.010 eV among these 3 methods, or 8% of their mean size.", "The adsorption energy spans 0.837 eV among these 3 methods, or 21% of their mean size.", "They agree on the sign of each energy that more than one of them gives."], "rates_per_second": {"about": "At 25, 100, 250 and 400 °C, for crossing one copy of that saddle from the site that its barrier counts from, by transition-state theory with no tunnelling or recrossing. Every method takes r²SCAN+rVV10's prefactors, which treat the adatom alone, on a held slab, as a quantum harmonic oscillator. The prefactors haven't been checked against measurements, and an error of 0.1 eV in a barrier changes a rate 49-fold at 25 °C and 5.6-fold at 400 °C.", "hopping, in the easiest direction": {"prefactor": "2.5e12, 2.5e12, 2.5e12, 2.5e12 (from vibrations of 3.3, 3.3 and 7.1 THz at the site, and 4.3 and 7.1 THz across the saddle)", "note": "The barrier is under 3 kT from 250 °C in r²SCAN+rVV10, PBEsol and RPBE. The motion is then no longer by separate hops, and the rate is only a scale.", "r²SCAN+rVV10": "1.6e10, 4.5e10, 1.4e11, 2.7e11", "PBEsol": "1.4e10, 3.9e10, 1.3e11, 2.5e11", "RPBE": "2.0e10, 5.4e10, 1.6e11, 3.0e11", "fastest_over_slowest": "1.5, 1.4, 1.2, 1.2"}}, "routes_in_r²SCAN+rVV10": {"barrier for hopping, in the easiest direction": "Routes of this height span the whole plane. On the corrected potential one of them has 2 moves, of 1.6 and 1.6 Å, and advances by (-1.4, 2.3) Å."}, "sites_and_saddles_in_r²SCAN+rVV10": {"lowest site": {"place": "an hcp hollow (above an atom of the second layer)", "nearest_neighbours_A": "3 Pt at 2.51", "height_over_the_clean_slab's_outermost_atom_A": 2.02, "most_displaced_atom_of_the_slab": "Pt, by 0.10 Å", "adatom's_Bader_charge_e": 0.95, "adatom's_Hirshfeld_moment_muB": 4.62, "cell's_moment_muB": 5.15, "change_in_the_work_function_eV": -1.09, "atoms_around_the_adatom_A": "Mn 0.00 0.00 0.00; Pt -1.38 0.80 -1.94; Pt 0.00 -1.59 -1.94; Pt 1.39 0.80 -1.94; Pt -2.69 -1.56 -2.01; Pt 0.00 3.12 -2.01; Pt 2.70 -1.56 -2.01"}, "saddle of the hop": {"energy_over_the_lowest_site_eV": 0.13, "place": "a bridge", "nearest_neighbours_A": "2 Pt at 2.45, 1 Pt at 2.91", "height_over_the_clean_slab's_outermost_atom_A": 1.99, "most_displaced_atom_of_the_slab": "Pt, by 0.19 Å", "adatom's_Bader_charge_e": 0.96, "adatom's_Hirshfeld_moment_muB": 4.63, "cell's_moment_muB": 5.0, "change_in_the_work_function_eV": -1.06, "adatom's_rough_share_of_the_motion_along_the_path": 0.9, "atoms_around_the_adatom_A": "Mn 0.00 0.00 0.00; Pt 1.41 -0.01 -2.00; Pt -1.41 -0.01 -2.00; Pt 0.00 2.30 -1.79; Pt 0.00 -2.33 -1.80; Pt 2.70 2.33 -1.99; Pt -2.70 2.33 -1.99; Pt 2.70 -2.36 -1.99; Pt -2.70 -2.36 -1.99"}, "other site 1": {"energy_over_the_lowest_site_eV": 0.005, "place": "an fcc hollow (above no atom of the second layer)", "nearest_neighbours_A": "3 Pt at 2.51", "height_over_the_clean_slab's_outermost_atom_A": 2.03, "most_displaced_atom_of_the_slab": "Pt, by 0.10 Å", "adatom's_Bader_charge_e": 0.95, "adatom's_Hirshfeld_moment_muB": 4.61, "cell's_moment_muB": 5.1, "change_in_the_work_function_eV": -1.1, "atoms_around_the_adatom_A": "Mn 0.00 0.00 0.00; Pt 1.38 -0.80 -1.94; Pt 0.00 1.59 -1.94; Pt -1.38 -0.80 -1.94; Pt 2.70 1.56 -2.02; Pt -2.70 1.56 -2.02; Pt 0.00 -3.12 -2.02"}}, "clean_surface": {"work_function_eV": {"r²SCAN+rVV10": 5.86, "PBEsol": 5.83, "RPBE": 5.59}, "top_layer's_d_band_centre_from_the_Fermi_level_eV": {"r²SCAN+rVV10": {"Pt": -2.46}}}, "free_atom": {"moment_muB": {"r²SCAN+rVV10": 5.0, "PBEsol": 5.0, "RPBE": 5.0}}, "notes_on_the_results": {"doubts": ["For the clean slab, the program warned in r²SCAN+rVV10 that it couldn't rule out a lower magnetic state."]}, "run_times": ["r²SCAN+rVV10 relaxation of a bulk metal in the DFT code (1 atoms): 10 s on 8 vCPUs (AMD EPYC).", "r²SCAN+rVV10 relaxation of a clean slab (64 atoms): 1,157 s on 16 vCPUs (AMD EPYC).", "search for sites and paths on the learned potential PET-OMat-S v1.0.0 (65 atoms): 1,583 s on 8 vCPUs (AMD EPYC).", "r²SCAN+rVV10 single points that steer the search in the DFT code, 5 runs (65 atoms): 12 to 19 s each on one H100.", "search for sites and paths on the learned potential PET-OMat-S v1.0.0, corrected to the DFT points so far, 3 runs (65 atoms): 53 to 150 s each on 8 vCPUs (AMD EPYC, Intel Xeon).", "r²SCAN+rVV10 points that settle a minimum, and its search for lower states, in the DFT code, 2 runs (65 atoms): 37 to 40 s each on one H100.", "r²SCAN+rVV10 points that settle a saddle, and its search for lower states, in the DFT code (65 atoms): 45 s on one H100.", "r²SCAN+rVV10 single point of a clean slab, with the search for lower states, in the DFT code (64 atoms): 2,560 s on 16 vCPUs (Intel Xeon).", "r²SCAN+rVV10 states of a free atom in the DFT code (1 atoms): 38 s on 8 vCPUs (AMD EPYC).", "r²SCAN+rVV10 single points for the adatom's vibrations in the DFT code, 2 runs (65 atoms): 36 to 50 s each on one H100.", "PBEsol relaxation of a bulk metal in the DFT code (1 atoms): 7 s on 8 vCPUs (AMD EPYC).", "PBEsol relaxation of a clean slab, 2 runs (64 atoms): 22 to 291 s each on 16 vCPUs (AMD EPYC, Intel Xeon 6975P-C).", "PBEsol single point of a clean slab, with the search for lower states, in the DFT code (64 atoms): 291 s on 16 vCPUs (AMD EPYC 9755).", "PBEsol states of a free atom in the DFT code (1 atoms): 10 s on 8 vCPUs (AMD EPYC).", "PBEsol points that settle a minimum, and its search for lower states, in the DFT code, 2 runs (65 atoms): 23 to 28 s each on one H100.", "PBEsol points that settle a saddle, and its search for lower states, in the DFT code (65 atoms): 32 s on one H100.", "RPBE relaxation of a bulk metal in the DFT code (1 atoms): 8 s on 8 vCPUs (AMD EPYC).", "RPBE relaxation of a clean slab, 2 runs (64 atoms): 16 to 419 s each on 16 vCPUs (AMD EPYC, Intel Xeon 6975P-C).", "RPBE single point of a clean slab, with the search for lower states, in the DFT code (64 atoms): 223 s on 16 vCPUs (AMD EPYC).", "RPBE states of a free atom in the DFT code (1 atoms): 13 s on 8 vCPUs (AMD EPYC).", "RPBE points that settle a minimum, and its search for lower states, in the DFT code, 2 runs (65 atoms): 24 s each on one H100.", "RPBE points that settle a saddle, and its search for lower states, in the DFT code (65 atoms): 36 s on one H100."]}